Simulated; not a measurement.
{"formula": "BeGaF5", "space_group": "C2/c", "property": "electric field gradients and quadrupole couplings", "method": {"name": "r²SCAN", "program": "dft", "known_error": "In our tests on 74 crystals, 83 quadrupole couplings of various elements lay typically 10% from the measured ones, and within 25% four times in five, though small ones can be far off."}, "notes": ["The gradients are for atoms at rest. Vzz is the tensor's principal value of largest size. A coupling is the size of eQVzz/h, for the isotope's tabulated quadrupole moment Q (Stone, IAEA, INDC(NDS)-0833, 2021). A site's number counts its element's sites in the structure's order.", "The remaining notes are on the crystal's structure and ground state.", "The gap of a halide in r²SCAN is typically 25 to 35% too narrow, by our tests."], "values": {"sites": {"Be": {"Vzz_1e21_V_per_m2": 0.046, "asymmetry": 0.25, "isotope": "9Be", "quadrupole_coupling_size_MHz": 0.058, "highest_NQR_line_MHz": 0.029}, "Ga": {"Vzz_1e21_V_per_m2": -1.03, "asymmetry": 0.69, "Vzz_axis": "at 35° to its shortest bond (to F)", "isotope": "69Ga", "quadrupole_coupling_size_MHz": 4.27, "highest_NQR_line_MHz": 2.3}, "F1": {"Vzz_1e21_V_per_m2": 14.1, "asymmetry": 0.27}, "F2": {"Vzz_1e21_V_per_m2": 11.6, "asymmetry": 0.28}, "F3": {"Vzz_1e21_V_per_m2": 12.4, "asymmetry": 0.16}}}, "structure": {"cell": {"a": 6.665, "b": 7.93, "c": 7.082, "beta": 116.17}, "sites": [["Be", "4e", 0, 0.3317, 0.25], ["Ga", "4a", 0, 0, 0], ["F", "4e", 0, 0.9181, 0.25], ["F", "8f", 0.0815, 0.2164, 0.12], ["F", "8f", 0.1946, 0.4436, 0.401]], "relaxed_in": "r²SCAN", "starting_structure": "a calculated one, made by putting other elements into a structure from the Materials Project or the Crystallography Open Database and relaxing it with the learned potential PET-OMat"}, "ground_state": {"method": "r²SCAN", "program": "dft", "energy_above_hull_meV_per_atom": 10, "magnetic_order": "none"}, "notes_on_the_results": {"notes": ["By Löwdin's projections, Ga's p orbital along the axis of Vzz holds 0.35 electrons, and the two across it 0.34 each on average. These counts move charge from anions to cations, so they compare only between sites with like neighbours, and to about 0.03 electron. In our tests an imbalance of under 0.2 electron followed the gradient poorly."]}, "run_times": {"this_property": ["r²SCAN single point with electric field gradients (14 atoms, 245 k-points): 17 s on 4 vCPUs (Intel Xeon).", "r²SCAN single point (14 atoms, 245 k-points): 17 s on 4 vCPUs (Intel Xeon).", "Together these used 2.3 vCPU-minutes."]}}